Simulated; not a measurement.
{"formula": "Sc2Rh5P2", "space_group": "P4/mmm", "property": "surface energy and work function", "of": {"face": "(0 0 1)", "termination": "half a plane of Sc, with P at 1.13 Å beneath it as cut"}, "method": {"name": "r²SCAN on a slab", "program": "dft", "known_error": "In our r²SCAN tests, work functions were 0.2 eV too low on average and up to 0.7 (37 faces of 16 crystals), and five elements' mean surface energies within 21% of measurement; compounds' are untested."}, "notes": ["The surface stress is rough: in our test on one face of a metal, it went from 0.8 to 1.9 N/m with the mesh and the thickness.", "The cut leaves half of one plane on each side, and a face that ends in a whole plane can have very different values.", "The cut breaks 25.1 Sc–P (3.04 Å), 25.1 Sc–Rh (2.96 Å) and 6.3 P–P (2.26 Å) bonds per nm², for the two new faces together.", "The slab is bare and stoichiometric. A learned potential (PET-OMat) chose its cut and starting positions, from which r²SCAN relaxed it. A reconstruction may have been missed, and no other thickness was tried."], "structure": {"cell": {"a": 3.992, "c": 8.4}, "sites": [["Sc", "1a", 0, 0, 0], ["Sc", "1b", 0, 0, 0.5], ["Rh", "1c", 0.5, 0.5, 0], ["Rh", "4i", 0, 0.5, 0.2399], ["P", "2h", 0.5, 0.5, 0.3654]], "relaxed_in": "r²SCAN", "starting_structure": "a calculated one from the Alexandria database", "slab": {"atoms": 36, "thickness_A": 16.8, "surface_cell": {"a": 5.65, "b": 5.65, "gamma": 90.0}}}, "values": {"surface_energy_J_per_m2": 1.32, "work_function_eV": 3.03, "tensile_surface_stress_averaged_over_directions_N_per_m": 1.9, "outer_atoms_move_out_from_slab_middle_A": {"Sc": -0.53}}, "ground_state": {"method": "r²SCAN", "program": "dft", "energy_above_hull_meV_per_atom": 17, "magnetic_order": "none"}, "notes_on_the_results": {"notes": ["Another cut of this face gives 1.39 J/m², as the mean of its two sides."]}, "run_times": {"this_property": ["The learned potential PET-OMat, first guess at the structure, which DFT may not use (9 atoms): 8 s on 4 vCPUs (Intel Xeon).", "The learned potential PET-OMat, screening and relaxations of candidate slabs, 3 runs (at most 112 atoms): from 35 s (1 face) to 2.8 min (12 faces) on 16 vCPUs, summing to 4.7 min.", "r²SCAN relaxation in a fixed cell, 5 runs (cell with vacuum): from 34 s (36 atoms, 49 k-points, 6 steps) to 1.9 min (27 atoms, 40 k-points, 6 steps) on 16 vCPUs (Intel Xeon), summing to 5.9 min.", "r²SCAN single point, 6 runs: from 13 s (18 atoms, 800 k-points) to 82 s (27 atoms, 84 k-points, cell with vacuum) on 16 vCPUs, summing to 5.3 min.", "r²SCAN single point, 3 runs (9 atoms): from 32 s (1,568 k-points) to 86 s (1,512 k-points) on 4 vCPUs (Intel Xeon), summing to 2.8 min.", "Together these used 4.5 vCPU-hours.", "These runs were for 5 cuts of its faces together."]}}